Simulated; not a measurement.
{"formula": "RaNi3V2O8(OH)2", "space_group": "R-3m", "property": "magnetic ground state among collinear orders", "method": {"name": "r²SCAN+U (U = 2.4 eV on Ni and 1 eV on V)", "program": "dft", "known_error": "On oxides and halides with a U in our tests, it told rightly whether a magnet has a net moment or is an antiferromagnet in 158 of 184, missed measured ordered moments by 0.3 μB on average, and gave an order to 10 of 11 that really have none."}, "notes": ["The moments are spins alone, and a site's is that within a sphere whose radius is about 0.4 of its atom's shortest bond.", "A label such as O3 counts that element's sites, in the structure's order.", "The values with spin–orbit coupling rest on a further run, with no atom moved and the spins started along c. All the others leave it out.", "Nearly all the compounds of Ra from which the hull is built are copies of like elements' compounds, so a missing competing phase is likelier than usual.", "In our tests on oxides of divalent Mn or Ni, the gap in r²SCAN with a U was mostly too narrow, by up to 1.8 eV."], "caution": "Some of these results are doubtful; see the notes after them.", "values": {"magnetic_order": "antiferromagnetic", "kind_of_order_is_decided_in_this_method": true, "net_moment_μB_per_formula_unit": 0.0, "site_moments_μB": {"Ni": [1.67, -1.67], "O3": [0.05, -0.05, 0.0]}, "with_spin_orbit": {"sizes_of_spin_moments_μB": {"Ni": 1.67}}, "without_it_on_the_same_k_points": {"sizes_of_spin_moments_μB": {"Ni": 1.67}}, "list_of_orders": [{"order": "the ground state's order (spins opposed in 2/3 of the Ni–Ni pairs at 2.94 Å, 1/3 at 5.09 Å and 1/3 at 7.27 Å)", "energy_meV_per_magnetic_atom": -1.2}, {"order": "spins opposed in 1/3 of the Ni–Ni pairs at 2.94 Å, 2/3 at 5.09 Å and 2/3 at 7.27 Å", "energy_meV_per_magnetic_atom": -0.6}, {"order": "spins opposed in 2/3 of the Ni–Ni pairs at 2.94 Å, 2/3 at 5.09 Å and 2/3 at 7.27 Å", "energy_meV_per_magnetic_atom": -0.1}, {"order": "parallel spins", "energy_meV_per_magnetic_atom": 0}]}, "structure": {"cell": {"a": 5.882, "c": 21.195}, "sites": [["Ra", "3a", 0, 0, 0], ["Ni", "9d", 0.5, 0, 0.5], ["V", "6c", 0, 0, 0.4167], ["O", "6c", 0, 0, 0.2126], ["O", "6c", 0, 0, 0.3381], ["O", "18h", 0.1625, 0.8375, 0.5578], ["H", "6c", 0, 0, 0.2589]], "relaxed_in": "r²SCAN+U (U = 2.4 eV on Ni and 1 eV on V)", "starting_structure": "a guess, made by putting other elements into another crystal's structure, with its cell estimated from like compounds, by learned potentials and a fit to DFT's volumes"}, "ground_state": {"method": "r²SCAN+U", "program": "dft", "energy_above_hull_meV_per_atom": 0}, "notes_on_the_results": {"notes": ["By their coarse meshes of k-points, the list's energies can be several meV off.", "The crystal's relaxation began in space group C2/m with 18 atoms in the primitive cell, and ended within 0.03 Å of the higher symmetry of space group R-3m.", "Spins are opposed in 2/3 of the Ni–Ni pairs at 2.94 Å. The spins form (110) layers 1.5 Å apart, two up and two down.", "This is the lowest state found from six collinear starts. The list's distances and energies, per Ni, are from rougher runs with fewer k-points, on the structure relaxed from parallel spins. With the two compared states relaxed and with the full k-points, this state lies 1.2 meV per Ni below parallel spins. The list leaves out further states, from 0.0 up."]}}